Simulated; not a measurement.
{"formula": "K4Pu3ZrSe8", "space_group": "R-3m", "property": "plasma frequency and Fermi velocity", "method": {"name": "r²SCAN+rVV10", "program": "The DFT code and BoltzTraP2 26.3.1", "known_error": "In our tests on 28 metals, its plasma frequencies missed the measured ones by 13% in the median and were mostly too high, most of all in the magnets Fe and FeSn, at 1.7 and 2.6 times the measured."}, "notes": ["BoltzTraP2 interpolated the bands from 1024 irreducible k-points. The sums over the Fermi surface are at 300 K, without spin–orbit coupling. The plasma frequency is Drude's, unscreened. All electrons are taken to have one mean free path λ, which isn't calculated. Correlations that make electrons heavier are left out.", "In reality an actinide's 5f bands are much changed by spin–orbit coupling and by correlation, which are left out, so these figures are only a rough guide wherever those bands reach the Fermi level.", "These are the figures of the magnetic order that is given, and can change much with that order.", "The remaining notes are on the crystal's structure and ground state.", "A partly filled 5f shell has several states in r²SCAN, and a calculation can end in one that is up to 0.1 eV per atom above the lowest, with another gap and another ranking of the magnetic orders. In our tests, r²SCAN's volumes for metals with moments on plutonium ran from 6% too small to 10% too large.", "The ground state's moments on plutonium are the spins alone, without the orbital moments that spin–orbit coupling brings. The real moments on plutonium, and their order, may be quite different, and in many such metals they vanish.", "DFT can miss strong correlation in the 5f bands of plutonium, so the real states at the Fermi level may be quite different.", "r²SCAN+rVV10 can give a metal moments that are too large, or that the real one lacks, and can choose the wrong order."], "caution": "The crystal's structure or ground state is in some doubt; see the notes after the results.", "structure": {"cell": {"a": 8.433, "c": 22.571}, "sites": [["K", "3a", 0, 0, 0], ["K", "9e", 0.5, 0, 0], ["Pu", "9d", 0.5, 0, 0.5], ["Zr", "3b", 0, 0, 0.5], ["Se", "6c", 0, 0, 0.2386], ["Se", "18h", 0.1564, 0.8436, 0.5684]], "relaxed_in": "r²SCAN+rVV10", "starting_structure": "a calculated one from the Alexandria database"}, "values": {"plasma_frequency_eV": 0.65, "rms_fermi_velocity_1e5_m_per_s": 0.89, "resistivity_times_mean_free_path_1e-16_ohm_m2": 133, "lowest_plasma_frequency_eV": 0.38, "highest_plasma_frequency_eV": 0.74, "resistivity_times_mean_free_path_along_best_axis_1e-16_ohm_m2": 100, "resistivity_times_mean_free_path_along_worst_axis_1e-16_ohm_m2": 378, "spin_polarisation_of_current_percent": 100}, "ground_state": {"method": "r²SCAN+rVV10", "program": "dft", "energy_above_hull_meV_per_atom": 11, "magnetic_order": "ferromagnetic", "kind_of_order_is_decided_in_this_method": false}, "notes_on_the_results": {"notes": ["The plasma frequency is 0.74 eV in the ab plane and 0.38 along c, with a root mean square of 0.65.", "The resistivity times λ is 100 × 10⁻¹⁶ Ω m² in the ab plane and 378 along c, with a harmonic mean of 133.", "The mean plasma frequency is 0.65 eV for the majority spin and 0.00 eV for the minority spin, which add in squares. In these sums the two spins have 0.58 and 0.00 states per eV and atom. With one relaxation time, the current's spin polarisation is 100%, in favour of the majority spin.", "The remaining notes are on the crystal's structure and ground state.", "The magnetic order is undecided, since the lowest states are too close to rank with confidence.", "Spin–orbit coupling takes the ground state's density of states at the Fermi level from 0.55 to 0.85 per eV per atom. So large a change may come from a sharp peak, and is then unreliable."]}, "run_times": {"this_property": ["r²SCAN+rVV10 single point with band energies, 11 runs (16 atoms, 8×8×8 k-mesh, spin-polarised): from 4.6 min (bands at 28 k-points) to 18 min (bands at 320 k-points) on 16 vCPUs (Intel Xeon), summing to 1.8 h.", "BoltzTraP2, band interpolation and Boltzmann transport, 5 runs (16 atoms, 11 bands): from 2 s (146 irreducible k-points) to 10 s (1,024 irreducible k-points) on 4 vCPUs (AMD EPYC), summing to 23 s.", "Together these used 29 vCPU-hours."]}}